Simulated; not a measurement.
{"material": "Im-3m Ta(110) on Cmcm FeAl₆(111)", "family": "joints between two conductors", "design": {"substrate": "FeAl6", "film": "Ta", "fit": 1}, "method": "One abrupt interface between two stoichiometric slabs in vacuum, at 0 K, with the film strained to the substrate. Indices are on the axes of each space group's standard setting. Each crystal was relaxed beforehand in r²SCAN+rVV10 in VASP. The learned potential PET-MAD ranked its faces and endings, and with D3 chose the arrangement, and but for magnetic metals and some other magnets set the film's thinning and inner displacements and each slab's far face, which DFT holds as they are. r²SCAN+rVV10 in our DFT code (PAW, 480 eV, dipole correction) relaxed up to 6 Å on each side of the interface, and the same atoms of each slab alone, for up to three pairs of endings. The values are those of the pair with the highest work of separation less the cost of its two cuts, which is the potential's less what the bare slabs gain in DFT.", "check_against_measurements": {"summary": "The works were compared with published values for 30 pairs. The 6 pairs of solid elements, whose values rest on estimated surface energies, were 0.27 J/m² off (root mean square), but the 24 of a metal on a carbide, nitride or boride, mostly measured as liquid drops and then raised by 28% (the median by which the solid metals' calculated surface energies exceed their liquids' measured surface tensions), were 1.3 J/m² too high on average, and their differences hardly beat predicting none (1.15 against 1.26 J/m²). The work functions of 41 faces, nearly all of elements, were 0.31 eV off, and 0.11 eV too low on average. Works between other compounds, and the distance, are unchecked. About a fifth of the library was added after this comparison: most of its magnets, ordered alloys and semimetals, every crystal of over 24 atoms, and those with Pr, Nd or a noble gas.", "properties": {"work of separation": {"bar": "missed, with an error in a change of 1.18 J/m², against a bar of 0.45 and 1.44 for predicting no change", "least_change_taken_as_resolved": "1.45 J/m²"}, "contact potential": {"bar": "missed, with an error in a change of 0.41 eV, against a bar of 0.30 and 0.82 for predicting no change", "least_change_taken_as_resolved": "0.45 eV"}}}, "warnings": ["Nothing tests how far the two crystals would react in time, or whether this interface could be grown. Other faces, endings or oxygen contents can give very different values."], "substrate": {"formula": "FeAl6", "space_group": "Cmcm", "lattice_lengths_A": [7.368, 6.39, 8.665], "face": "(111)", "cells_in_the_ending": 1, "outer_planes_before_relaxing": "Al₂, FeAl₂ at 0.5 Å, Al at 0.8 Å, Al at 1.3 Å", "on_the_relaxed_bare_face": "each element's outermost atom lies at a depth of 0.0 Å for Al and 0.7 Å for Fe", "bare_work_function_eV": 4.36}, "film": {"formula": "Ta", "space_group": "Im-3m", "lattice_lengths_A": [3.294, 3.294, 3.294], "face": "(110)", "cells_in_the_ending": 1, "outer_planes_before_relaxing": "Ta, Ta at 2.3 Å", "note": "The lattice lengths are the unstrained crystal's, and the bare levels the strained film's.", "bare_work_function_eV": 5.0}, "fit": "13 cells of Ta(110) on 2 of FeAl₆(111), with [2-21] along [1-10], in 96.7 Å² and 149 atoms; the film is strained by +0.5% and −3.5% in the plane and +1.9% along its normal", "values": {"work_of_separation_J_per_m2": 3.74, "shortest_distance_across_A": 2.6, "contact_potential_eV": 0.64}, "standard_errors": {}, "definitions": {"work_of_separation_J_per_m2": "The energy to part the interface into two relaxed slabs, with the film still strained.", "shortest_distance_across_A": "The shortest distance between an atom of the substrate and one of the film.", "contact_potential_eV": "The film's work function less the substrate's, on the bare faces that join."}, "search": ["the learned potential PET-MAD, with D3's dispersion, relaxed 32 placings, and has a work of separation of 4.01 J/m² for this one", "FeAl₆ ends, before relaxing and in one cell of its face, in Al₂, FeAl₂ at 0.5 Å, Al at 0.8 Å, Al at 1.3 Å"], "other_endings": [], "bonding": "shortest distance across 2.60 Å (Ta–Al, the film's atom first); contacts within 1.17 times their covalent radii and 0.7 Å of both atoms' shortest: Ta–Al 36.2 per nm² at 2.60–3.37 Å, Ta–Fe 4.1 per nm² at 2.62–2.95 Å", "structure": {"cell_A": [[-9.753, 0.0, 0.0], [4.187, -9.919, 0.0], [0.0, 0.0, 35.84]], "symbols": "Al Al Al Al Fe Al Al Al Al Fe Al Al Al Al Al Al Al Al Fe Al Al Al Al Fe Al Al Al Al Al Al Al Al Fe Al Al Al Al Fe Al Al Al Al Al Al Al Al Fe Al Al Al Al Fe Al Al Al Al Al Al Al Al Fe Al Al Al Al Fe Al Al Al Al Al Al Al Al Fe Al Al Al Al Fe Al Al Al Al Ta Ta Ta Ta Ta Ta Ta Ta Ta Ta Ta Ta Ta Ta Ta Ta Ta Ta Ta Ta Ta Ta Ta Ta Ta Ta Ta Ta Ta Ta Ta Ta Ta Ta Ta Ta Ta Ta Ta Ta Ta Ta Ta Ta Ta Ta Ta Ta Ta Ta Ta Ta Ta Ta Ta Ta Ta Ta Ta Ta Ta Ta Ta Ta Ta", "substrate_atoms": 84, "positions_from_the_learned_potential_A": [[-5.63, -0.76, 6.65], [0.64, -3.31, 6.65], [1.7, -5.92, 6.93], [-5.73, -7.58, 6.85], [-8.14, -1.12, 7.27], [1.58, -8.68, 7.0], [-6.76, -2.98, 7.76], [-5.6, -5.22, 8.06], [-0.14, -9.45, 8.83], [0.5, -7.06, 8.92], [-6.8, -0.69, 9.12], [0.59, -2.27, 9.22], [1.72, -4.85, 9.42], [2.91, -7.46, 9.43], [-6.39, -3.06, 10.74], [-0.32, -5.63, 10.81], [0.93, -8.19, 11.1], [3.42, -9.76, 11.19], [0.86, -3.43, 11.38], [-8.08, -1.02, 11.51], [2.17, -5.3, 12.05], [-6.35, -7.49, 12.46], [-5.14, -1.87, 12.99], [-0.17, -9.37, 13.15], [-7.6, -3.03, 13.31], [-0.26, -4.65, 13.33], [1.0, -7.17, 13.68], [2.19, -9.74, 13.69], [-7.09, -5.32, 15.0], [-5.96, -7.98, 15.05], [-8.89, -0.6, 15.27], [-6.34, -2.35, 15.32], [0.19, -5.69, 15.5], [0.69, -3.31, 15.57], [1.49, -7.41, 16.43], [2.66, -9.53, 17.27], [-5.68, -4.28, 17.38], [-5.11, -1.84, 17.32], [1.54, -5.04, 17.52], [-5.73, -7.16, 17.59], [-0.06, -9.21, 17.67], [-7.59, -2.3, 17.62], [-0.75, -0.76, 6.65], [-4.23, -3.31, 6.65], [-3.18, -5.92, 6.93], [-0.85, -7.58, 6.85], [-3.26, -1.12, 7.27], [-3.3, -8.68, 7.0], [-1.89, -2.98, 7.76], [-0.73, -5.22, 8.06], [-5.02, -9.45, 8.83], [-4.38, -7.06, 8.92], [-1.92, -0.69, 9.12], [-4.29, -2.27, 9.22], [-3.16, -4.85, 9.42], [-1.97, -7.46, 9.43], [-1.52, -3.06, 10.74], [-5.2, -5.63, 10.81], [-3.95, -8.19, 11.1], [-1.46, -9.76, 11.19], [-4.02, -3.43, 11.38], [-3.2, -1.02, 11.51], [-2.71, -5.3, 12.05], [-1.48, -7.49, 12.46], [-0.26, -1.86, 13.02], [-5.05, -9.36, 13.14], [-2.68, -3.06, 13.35], [-5.09, -4.6, 13.4], [-3.91, -7.17, 13.62], [-2.63, -9.73, 13.77], [-2.2, -5.43, 15.06], [-0.93, -7.97, 15.18], [-4.04, -0.66, 15.26], [-1.57, -1.89, 15.41], [-4.69, -5.83, 15.55], [-3.91, -3.43, 15.71], [-3.43, -7.76, 16.18], [-6.43, -0.02, 16.6], [-1.14, -4.0, 17.44], [-0.29, -1.69, 17.42], [-3.45, -5.54, 17.61], [-0.78, -6.52, 17.67], [-4.49, -9.69, 17.73], [-2.81, -1.87, 17.66], [-4.08, -3.07, 29.19], [-4.56, -4.59, 26.94], [-4.08, -3.06, 24.54], [-4.56, -4.56, 22.16], [-4.12, -3.14, 19.7], [-6.76, -3.83, 29.19], [-7.24, -5.35, 26.94], [-6.76, -3.83, 24.54], [-7.26, -5.37, 22.12], [-6.82, -3.74, 19.78], [0.31, -4.59, 29.19], [-0.17, -6.12, 26.94], [0.31, -4.59, 24.54], [-0.17, -6.13, 22.21], [0.35, -4.64, 19.89], [-2.36, -5.36, 29.19], [-2.85, -6.88, 26.94], [-2.37, -5.35, 24.54], [-2.84, -6.9, 22.16], [-2.25, -5.34, 19.88], [-5.04, -6.12, 29.19], [-5.53, -7.64, 26.94], [-5.04, -6.12, 24.54], [-5.53, -7.61, 22.16], [-5.06, -5.96, 19.89], [2.03, -6.88, 29.19], [1.55, -8.41, 26.94], [2.03, -6.88, 24.54], [1.55, -8.41, 22.12], [1.99, -6.94, 19.59], [-0.65, -7.64, 29.19], [-1.13, -9.17, 26.94], [-0.65, -7.64, 24.54], [-1.13, -9.22, 22.18], [-0.61, -7.79, 19.99], [-3.33, -8.41, 29.19], [-8.0, -0.01, 26.94], [-3.33, -8.41, 24.54], [-3.81, -9.86, 22.14], [-3.31, -8.19, 19.6], [3.75, -9.17, 29.19], [-0.92, -0.78, 26.94], [3.75, -9.17, 24.54], [-0.91, -0.77, 22.17], [3.74, -9.08, 19.82], [-3.12, -0.01, 29.19], [-3.6, -1.54, 26.94], [-3.12, -0.01, 24.54], [-3.61, -1.58, 22.16], [-3.07, -0.18, 19.86], [-5.8, -0.78, 29.19], [-6.28, -2.3, 26.94], [-5.8, -0.78, 24.54], [-6.3, -2.26, 22.13], [-5.87, -0.72, 19.58], [-8.48, -1.54, 29.19], [0.8, -3.07, 26.94], [-8.48, -1.54, 24.54], [0.82, -3.07, 22.2], [-8.55, -1.43, 19.94], [-1.4, -2.3, 29.19], [-1.88, -3.83, 26.94], [-1.4, -2.3, 24.54], [-1.88, -3.83, 22.2], [-1.34, -2.41, 19.83]], "relaxed_positions_A": [[-5.63, -0.76, 6.65], [0.64, -3.31, 6.65], [1.7, -5.92, 6.93], [-5.73, -7.58, 6.85], [-8.14, -1.12, 7.27], [1.58, -8.68, 7.0], [-6.76, -2.98, 7.76], [-5.6, -5.22, 8.06], [-0.14, -9.45, 8.83], [0.5, -7.06, 8.92], [-6.8, -0.69, 9.12], [0.59, -2.27, 9.22], [1.72, -4.85, 9.42], [2.91, -7.46, 9.43], [-6.39, -3.06, 10.74], [-0.32, -5.63, 10.81], [0.93, -8.19, 11.1], [3.42, -9.76, 11.19], [0.86, -3.43, 11.38], [-8.08, -1.02, 11.51], [2.17, -5.3, 12.05], [-6.35, -7.49, 12.46], [-5.14, -1.86, 13.0], [-0.16, -9.36, 13.14], [-7.59, -3.03, 13.31], [-0.25, -4.63, 13.36], [1.02, -7.17, 13.71], [2.2, -9.73, 13.71], [-7.11, -5.32, 15.04], [-5.96, -7.99, 15.08], [-8.9, -0.62, 15.29], [-6.36, -2.3, 15.36], [0.17, -5.71, 15.52], [0.71, -3.32, 15.62], [1.46, -7.46, 16.45], [2.64, -9.55, 17.38], [-5.7, -4.28, 17.41], [-5.13, -1.83, 17.36], [1.55, -5.1, 17.57], [-5.78, -7.13, 17.62], [-0.03, -9.24, 17.72], [-7.6, -2.31, 17.67], [-0.75, -0.76, 6.65], [-4.23, -3.31, 6.65], [-3.18, -5.92, 6.93], [-0.85, -7.58, 6.85], [-3.26, -1.12, 7.27], [-3.3, -8.68, 7.0], [-1.89, -2.98, 7.76], [-0.73, -5.22, 8.06], [-5.02, -9.45, 8.83], [-4.38, -7.06, 8.92], [-1.92, -0.69, 9.12], [-4.29, -2.27, 9.22], [-3.16, -4.85, 9.42], [-1.97, -7.46, 9.43], [-1.52, -3.06, 10.74], [-5.2, -5.63, 10.81], [-3.95, -8.19, 11.1], [-1.46, -9.76, 11.19], [-4.02, -3.43, 11.38], [-3.2, -1.02, 11.51], [-2.71, -5.3, 12.05], [-1.48, -7.49, 12.46], [-0.27, -1.87, 13.04], [-5.04, -9.37, 13.14], [-2.68, -3.04, 13.36], [-5.09, -4.62, 13.39], [-3.89, -7.17, 13.64], [-2.63, -9.73, 13.77], [-2.22, -5.43, 15.09], [-0.95, -7.98, 15.19], [-4.04, -0.65, 15.29], [-1.57, -1.91, 15.44], [-4.73, -5.81, 15.55], [-3.92, -3.42, 15.74], [-3.45, -7.74, 16.25], [-6.43, 0.01, 16.66], [-1.15, -4.02, 17.5], [-0.28, -1.73, 17.45], [-3.47, -5.55, 17.62], [-0.83, -6.57, 17.69], [-4.52, -9.67, 17.76], [-2.82, -1.9, 17.7], [-4.06, -3.05, 29.28], [-4.54, -4.58, 27.03], [-4.06, -3.05, 24.63], [-4.55, -4.55, 22.25], [-4.1, -3.15, 19.77], [-6.74, -3.82, 29.28], [-7.22, -5.34, 27.03], [-6.74, -3.82, 24.63], [-7.24, -5.34, 22.23], [-6.82, -3.71, 19.84], [0.33, -4.58, 29.28], [-0.15, -6.11, 27.03], [0.33, -4.58, 24.63], [-0.15, -6.13, 22.29], [0.37, -4.6, 19.94], [-2.35, -5.34, 29.28], [-2.83, -6.87, 27.03], [-2.35, -5.34, 24.63], [-2.83, -6.88, 22.22], [-2.23, -5.35, 19.9], [-5.02, -6.11, 29.28], [-5.51, -7.63, 27.03], [-5.03, -6.1, 24.63], [-5.51, -7.59, 22.26], [-5.05, -5.92, 19.92], [2.05, -6.87, 29.28], [1.57, -8.39, 27.03], [2.05, -6.87, 24.63], [1.57, -8.4, 22.23], [2.0, -6.92, 19.67], [-0.63, -7.63, 29.28], [-1.11, -9.16, 27.03], [-0.63, -7.63, 24.63], [-1.1, -9.22, 22.27], [-0.59, -7.82, 20.04], [-3.31, -8.4, 29.28], [-7.98, -0.0, 27.03], [-3.31, -8.39, 24.63], [-3.79, -9.84, 22.24], [-3.28, -8.16, 19.63], [3.77, -9.16, 29.28], [-0.9, -0.76, 27.03], [3.76, -9.16, 24.63], [-0.89, -0.76, 22.27], [3.78, -9.02, 19.9], [-3.1, -0.0, 29.28], [-3.58, -1.53, 27.03], [-3.1, -0.0, 24.63], [-3.59, -1.58, 22.25], [-3.04, -0.21, 19.91], [-5.78, -0.77, 29.28], [-6.26, -2.29, 27.03], [-5.78, -0.76, 24.63], [-6.27, -2.26, 22.22], [-5.86, -0.74, 19.64], [-8.46, -1.53, 29.28], [0.81, -3.05, 27.03], [-8.46, -1.53, 24.63], [0.82, -3.04, 22.28], [-8.55, -1.38, 19.98], [-1.38, -2.29, 29.28], [-1.87, -3.82, 27.03], [-1.39, -2.29, 24.63], [-1.86, -3.84, 22.29], [-1.33, -2.41, 19.89]], "largest_force_eV_per_A": 0.061}, "run_times": ["structure search with the learned potential PET-MAD and D3 (149 atoms): 190 s on 16 vCPUs (Intel Xeon).", "r²SCAN+rVV10 relaxation of a slab in our DFT code, 3 runs (65 to 149 atoms): 62 to 241 s each on 16 vCPUs (AMD EPYC, Intel Xeon).", "r²SCAN+rVV10 single point of a slab in our DFT code, 3 runs (65 to 149 atoms): 42 to 278 s each on 16 vCPUs (AMD EPYC, Intel Xeon)."]}